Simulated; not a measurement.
{"formula": "Li3TaO4", "space_group": "P2/c", "property": "effective masses", "method": {"name": "r²SCAN without spin–orbit coupling or phonons, as the bare bands' conductivity masses, averaged over each edge's carriers at 300 K", "program": "The DFT code and BoltzTraP2 26.3.1"}, "notes": ["A carrier's mass is the harmonic mean over directions.", "The distance to the next band is the least at one k-point, among the states within 0.1 eV of the edge.", "Spin–orbit coupling on its heavy atoms can change the masses markedly.", "Coordinates of k are in the reciprocal axes of the conventional cell.", "The remaining notes are on the crystal's structure and ground state.", "In a wide-gap oxide of Ti, V, Nb, Ta, Mo or W, the gap in r²SCAN is typically 0 to 15% below the measured edge of absorption, by our tests."], "caution": "Some of these results are doubtful; see the notes after them.", "structure": {"cell": {"a": 6.007, "b": 5.983, "c": 12.771, "beta": 103.52}, "sites": [["Li", "2e", 0, 0.109, 0.25], ["Li", "2e", 0, 0.6668, 0.25], ["Li", "2f", 0.5, 0.6199, 0.25], ["Li", "4g", 0.1249, 0.1253, 0.5828], ["Li", "4g", 0.1739, 0.3767, 0.0915], ["Li", "4g", 0.3248, 0.125, 0.9245], ["Ta", "2f", 0.5, 0.0903, 0.25], ["Ta", "4g", 0.3008, 0.3773, 0.4164], ["O", "4g", 0.0928, 0.386, 0.9119], ["O", "4g", 0.0964, 0.1393, 0.4207], ["O", "4g", 0.2595, 0.1136, 0.7451], ["O", "4g", 0.2711, 0.3612, 0.2583], ["O", "4g", 0.4291, 0.3878, 0.5746], ["O", "4g", 0.4352, 0.1413, 0.0919]], "relaxed_in": "r²SCAN", "starting_structure": "a calculated one from the Materials Project"}, "values": {"electron_mass_mₑ": 3.7, "electron_masses_by_direction_mₑ": {"at 26° from [101]": 3.1, "at 15° from [10−1]": 3.2, "along b": 5.8}, "electron_density_of_states_mass_mₑ": 7.7, "effective_density_of_conduction_states_at_300_K_per_cm3": 5.4e+20, "conduction_bottom_at": "near k = (0.14, 0.14, 0.37)", "distance_to_the_next_conduction_band_eV": 0.0, "hole_mass_mₑ": 4.3, "hole_masses_by_direction_mₑ": {"at 17° from c": 2.5, "along b": 5.9, "at 17° from the normal to the bc plane": 8.9}, "hole_density_of_states_mass_mₑ": 5.5, "effective_density_of_valence_states_at_300_K_per_cm3": 3.3e+20, "valence_top_at": "near k = (0.42, 0, −0.08)", "distance_to_the_next_valence_band_eV": 0.0}, "ground_state": {"method": "r²SCAN", "program": "dft", "energy_above_hull_meV_per_atom": 0, "magnetic_order": "none"}, "notes_on_the_results": {"on_the_method": {"known_error": "We have no test on bands as narrow as its electrons' and holes', whose masses depend strongly on the functional, and whose real carriers often hop as small polarons."}}, "run_times": {"this_property": ["r²SCAN single point with band energies, 6 runs (48 atoms, 24 k-points): from 9 s (bands at 2 k-points) to 63 s (bands at 320 k-points) on 16 vCPUs (AMD EPYC), summing to 3.6 min.", "BoltzTraP2, band interpolation and Boltzmann transport (48 atoms, 22 bands, 548 irreducible k-points): 8 s on 4 vCPUs (AMD EPYC).", "Together these used 58 vCPU-minutes."]}}